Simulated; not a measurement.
{"formula": "V5Cr4Co", "space_group": "P4/mmm", "property": "orbital make-up of the electronic states", "method": {"name": "r²SCAN, with Löwdin's projections of the states", "program": "our DFT code", "known_error": "In our tests on 61 crystals, our DFT code and VASP agreed within 0.05 eV on a centre and 1 point on a share nine times in ten, but another choice of orbitals often changes a share by 10 to 60% of itself, and typically moves a centre by 0.1 eV, or by 0.3 for an early metal's d and 0.7 for a metal's p."}, "notes": ["Our DFT code projects the states on free atoms' orbitals, made orthogonal by Löwdin's method, and our own script averages over energy, so counts and shares are approximate.", "A shell's centre is the mean energy of the middle 80% of its filled states, over all its element's atoms, and its marks are the means around their 10% and 90% points. Its count includes its share of the bonds, so a formally empty shell has one too.", "Energies are from the Fermi level, and states are counted down to −12 eV, or −17 for V 3d and Cr 3d. A shell may have gaps between its marks, so its centre is a mean and needn't be a level. Weight in a distant band can pull a mark far out, and the centre too.", "Densities of states are of both spins, and are converged to about 5%, except beside narrow peaks and in dips. Those at the Fermi level are averaged over about 0.1 eV, so beside a steep edge they take in its tail.", "The rest of the states lies in shells that aren't named, such as most elements' outer s, or in no orbital, as between the atoms. Most metals' empty p shells aren't projected on, so their neighbours' counts and shares take in part of that weight.", "The remaining notes are on the crystal's structure and ground state.", "r²SCAN puts the magnetic metals Cr, Fe and Co too low in energy beside many of their compounds, so one that has been made can seem unstable, most of all where that element is among its competing phases.", "r²SCAN can give a metal moments that are too large, or that the real one lacks, and can choose the wrong order."], "values": {"filled_shells": {"V 3d": {"electrons_per_atom": 3.9, "centre_eV": -1.74, "lower_mark_eV": -3.5, "upper_mark_eV": -0.4}, "Cr 3d": {"electrons_per_atom": 5.2, "centre_eV": -1.68, "lower_mark_eV": -3.3, "upper_mark_eV": -0.5}, "Co 3d": {"electrons_per_atom": 7.8, "centre_eV": -2.5, "lower_mark_eV": -4.0, "upper_mark_eV": -1.1}}, "states_at_the_fermi_level_per_eV_per_atom": 0.81, "mean_states_per_eV_per_atom_in_ranges_from_the_fermi_level": {"−1.5 to 0 eV": 1.49, "−0.3 to 0 eV": 1.0, "0 to 0.3 eV": 0.72, "0 to 1.5 eV": 0.7}, "shares_at_the_fermi_level_percent": {"V 3d": 55, "Cr 3d": 26, "Co 3d": 4, "the rest": 15}, "states_at_the_fermi_level_per_eV_per_atom_of_its_element": {"V 3d": 0.89, "Cr 3d": 0.53, "Co 3d": 0.36}}, "structure": {"cell": {"a": 2.928, "c": 14.56}, "sites": [["V", "1a", 0, 0, 0], ["V", "2g", 0, 0, 0.203], ["V", "2g", 0, 0, 0.401], ["Cr", "2h", 0.5, 0.5, 0.1013], ["Cr", "2h", 0.5, 0.5, 0.3037], ["Co", "1d", 0.5, 0.5, 0.5]], "relaxed_in": "r²SCAN", "starting_structure": "a calculated one from the Alexandria database"}, "ground_state": {"method": "r²SCAN", "program": "our DFT code", "energy_above_hull_meV_per_atom": 47, "magnetic_order": "ferrimagnetic"}, "notes_on_the_results": {"notes": ["Within 1.5 eV of the Fermi level the density of states, per eV and atom and averaged over about 0.1 eV, is highest (1.90) at −1.00 eV. Within 1.5 eV of the Fermi level it is lowest (0.44) at +0.55 eV."]}, "run_times": {"this_property": ["Our DFT code, r²SCAN single point with density of states (10 atoms, 432 k-points, 2,420-point k-mesh for the density of states, spin-polarised): 55 s on 16 vCPUs (AMD EPYC)."]}}